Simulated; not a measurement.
{"series": "Ru(PhEt)(chd)* (PhEt is ethylbenzene, C8H10) (chd is 1,3-cyclohexadiene, C6H8), on the clean faces of conductors", "what_changes": "the face", "about": "These values are gathered from the members' own records, and the series may have further members that aren't given here. A pair of members is compared in the methods that have both. The methods disagree on it if two put it in opposite orders, each by more than any stated margin, and it's otherwise too close to tell if one is within that margin. Signs are counted likewise. A percentage is null where the mean size is within the margin. Agreement between methods doesn't show that they're right.", "quantities": [{"quantity": "the energy of Ru(PhEt)(chd)(g) → Ru(PhEt)(chd)*, in eV", "methods_and_checks": ["Plane-wave PAW DFT. rev-vdW-DF2 made the structures and vibrations, from starts that learned potentials proposed, and r²SCAN+rVV10, optB88-vdW and RPBE are single points on those structures. optB88-vdW is close kin to rev-vdW-DF2, so their agreement shows little, and RPBE has no dispersion, so it binds large fragments too weakly. A star marks what is adsorbed. Each fragment is alone in its cell on a clean face, where a film that grows is crowded and rough. Energies are electronic, with no zero-point energy unless they say so. Against 9 binding energies of H, O and small molecules on Ru, Rh and Ir, derived from measurements, the mean absolute error was 0.33 eV (29% of the mean size) in rev-vdW-DF2, 0.49 (43%) in r²SCAN+rVV10, 0.33 (29%) in optB88-vdW and 0.29 (25%) in RPBE. In rev-vdW-DF2, all of them were too strong. RPBE's error is mostly that of NH₃ and two alkanes, which it binds too weakly or not at all. In rev-vdW-DF2, 7 differences between them of over 0.2 eV (0.61 on average) were 25% off, and 100% had the right sign. So rev-vdW-DF2 missed our pass mark (0.2 eV and 25%, with differences under 50% off and 85% right in sign). Trends between faces are barely tested. No measured case had a halogen, a precursor or a large ligand, or was on Mo or a compound. In all 26 whole reactions that were checked against tabulated enthalpies (of metal halides, carbonyls and RuO₄), all four methods put the way from the gaseous precursor to the film too far uphill, by a mean 1.6 to 1.9 eV a molecule (47% to 57% of the mean size). Their spread doesn't show this error, and how it's shared among the steps is unknown."], "members": [{"member": "Ru(0001)", "rev-vdW-DF2": -1.94, "r²SCAN+rVV10": -2.39, "optB88-vdW": -1.85, "RPBE": 0.39}, {"member": "Ru(10-11)", "rev-vdW-DF2": -2.16, "r²SCAN+rVV10": -2.58, "optB88-vdW": -2.11, "RPBE": -0.05}, {"member": "Ru(10-15)", "note": "It is 0.23 eV higher in rev-vdW-DF2 in the lowest pose found with no bond past the usual limit. It has a ring that lies on the slab, and holds its Ru by only one carbon, so it's well on the way to splitting. In DFT 1 of its 3 starts didn't stay whole, and the lowest of those became Ru(PhEt)* + chd*, so this minimum may be a high and short-lived one, whose energy is no guide to how strongly the face binds it.", "rev-vdW-DF2": -5.54, "r²SCAN+rVV10": -6.22, "optB88-vdW": -5.38, "RPBE": -2.42}], "agreement": {"margin": 0.05, "all methods but RPBE": {"on_each_member's_sign": {"agree": 3, "disagree": 0}, "on_each_pair's_order": {"agree": 3, "disagree": 0}}, "all methods": {"on_each_member's_sign": {"agree": 1, "disagree": 1, "too_close_to_tell": 1}, "on_each_pair's_order": {"agree": 3, "disagree": 0}}, "r²SCAN+rVV10 against rev-vdW-DF2": {"on_each_member's_sign": {"agree": 3, "disagree": 0}, "on_each_pair's_order": {"agree": 3, "disagree": 0}, "mean_difference": -0.517, "mean_absolute_difference_as_percent_of_the_mean_size": 16.1, "mean_absolute_difference_in_changes_between_members_as_percent_of_their_mean_size": 7.2}, "optB88-vdW against rev-vdW-DF2": {"on_each_member's_sign": {"agree": 3, "disagree": 0}, "on_each_pair's_order": {"agree": 3, "disagree": 0}, "mean_difference": 0.1, "mean_absolute_difference_as_percent_of_the_mean_size": 3.1, "mean_absolute_difference_in_changes_between_members_as_percent_of_their_mean_size": 3.1}, "RPBE against rev-vdW-DF2": {"on_each_member's_sign": {"agree": 1, "disagree": 1, "too_close_to_tell": 1}, "on_each_pair's_order": {"agree": 3, "disagree": 0}, "mean_difference": 2.52, "mean_absolute_difference_as_percent_of_the_mean_size": 78.4, "mean_absolute_difference_in_changes_between_members_as_percent_of_their_mean_size": 28.1}}}]}